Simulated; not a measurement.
{"material": "amorphous SiO₂/largely crystalline HfO₂ with an oxide layer of 50% Be and 50% V", "family": "dipole layers between amorphous silica and largely crystalline hafnia", "design": {"dopant": "V", "codopant": "Be", "share": 50}, "added_cations_1e14_per_cm2": {"Be": 3.63, "V": 3.63}, "method": "Learned potentials made this structure. NEP89 quenched the two films, and PET-MAD relaxed them, and then, with every mass set to 25 u, melted the middle of the stack at 5000 K, held it at 3200 K for 4.5 ps, cooled it to 1400 K in 9 ps and then to 100 K, and relaxed it. r²SCAN at 500 eV (PAW, Γ point, dipole correction) then relaxed it for up to 12 steps, towards 0.12 eV/Å. Atoms tagged 0 stayed where the potentials put them, and those tagged 2 moved as one body. The undoped stacks' and crystalline oxides' values were calculated beforehand in the DFT code, with the same PAW files. A threshold shift is the vacuum step of a blank, which is the same stack with a layer of HfO₂, less this stack's.", "check_against_measurements": "This method missed its check: for six elements, differences between mean shifts were 0.32 V off, where 0.25 was allowed and predicting no change gives 0.44. That supports a large change's direction, and not its size. The other quantities are unchecked. No measured shift was compared for Be. No measured shift was compared for V.", "limits": "There is no silicon channel, gate metal or fixed charge, and the layer was put at the interface by hand. The potentials have no explicit long-range electrostatics. PET-MAD's energies favour large dipoles more than r²SCAN's do, so it probably exaggerates differences between layers. The slab's free faces can set its gap. The melt's height is fixed by an assumed volume for each oxide, which the added thickness mostly repeats.", "note": "This is one small glass. Its step scatters from glass to glass by 0.6 to 1.2 V, depending on the layer, so only the mean of many is a prediction. A state's shares are as the DFT code divides it among the atoms, and another division would give other shares.", "zero_of_the_shifts": "The blank only adds HfO₂ to HfO₂, which should shift nothing, yet its vacuum step lies 0.26 ± 0.05 V from that of the stack with no layer, for an unknown cause. So the zero of these shifts is unsure by about that much, and those from the blank were mostly more negative than the measured ones.", "threshold_shift_of_all_cells_V": {"mean": 0.004, "standard_error": 0.084, "cells": 123, "mean_from_the_stack_with_no_layer": 0.261}, "r2SCAN": {"vacuum_step_hafnia_less_silica_eV": 0.105, "slab_gap_eV": 2.047, "highest_filled_state_shares": {"Si": 0.0, "O": 0.95, "Hf": 0.05, "V": 0.0, "Be": 0.0}, "lowest_empty_state_shares": {"Si": 0.0, "O": 0.25, "Hf": 0.02, "V": 0.72, "Be": 0.01}, "threshold_shift_V": -1.938, "largest_force_left_eV_per_angstrom": 0.096, "dopants": {"Be": {"effective_coordination_number": 3.12, "oxygen_bond_angstrom": 1.567, "share_of_its_oxygens_on_Si": 0.2, "share_of_its_oxygens_on_Hf": 0.7}, "V": {"effective_coordination_number": 4.33, "oxygen_bond_angstrom": 1.766, "share_of_its_oxygens_on_Si": 0.16, "share_of_its_oxygens_on_Hf": 0.84}}, "Si_O_Si_bridges": 40, "oxygens_on_one_Si": 16, "O_O_bonds": 0}, "structure_from_the_learned_potentials": {"cell_angstrom": [10.5, 10.5, 29.0], "elements": "Si O O O O Si O Si O O O O O O O O Si O O O O Si Si O Si Si Si Si O O O O O O O O O Si O O O Si Si O O O Si O Si Si Si Si O O Si O O O O O O O Si Si O O Si Si O Si O O Hf O O O Hf O O Hf O Hf Hf Hf O O O Hf Hf Hf O O O O O O O O O O O Hf O Hf Hf O O O Hf Hf O Hf O Hf O O O O O Hf Hf O O O O O Hf O O O O Hf Hf O Hf O O O O O O O Hf Hf V O O O O Be O V O O V O O V Be O O O Be O O Be", "tags": "1111100110011010000000000111011101111111110010011001101101101011000000012121111111212112121212121221222211211111112122222122211122122111222212221111111111111111111111", "positions_angstrom": [[2.646, 9.973, 11.167], [6.921, 0.331, 14.422], [5.509, 6.44, 15.387], [2.655, 2.726, 13.097], [1.041, 5.931, 12.464], [8.188, 0.898, 6.901], [1.486, 5.811, 5.252], [5.852, 10.339, 13.354], [7.861, 5.509, 14.488], [5.612, 6.841, 7.249], [10.018, 4.666, 8.512], [9.369, 5.714, 10.885], [0.338, 3.755, 14.289], [2.063, 1.444, 7.872], [8.69, 9.154, 10.541], [3.98, 1.221, 5.924], [5.26, 0.381, 6.494], [0.76, 6.857, 7.568], [5.217, 0.581, 8.095], [10.128, 4.132, 6.005], [8.543, 2.496, 7.228], [6.962, 6.324, 8.047], [1.515, 7.2, 6.162], [6.756, 0.891, 6.089], [4.861, 9.972, 9.203], [1.044, 2.909, 13.164], [9.585, 2.458, 10.747], [9.476, 0.966, 13.367], [9.312, 0.175, 5.927], [4.936, 1.155, 12.972], [7.989, 7.596, 12.614], [2.037, 8.05, 14.076], [3.102, 7.544, 6.375], [2.617, 0.136, 12.618], [4.02, 10.457, 10.461], [6.277, 7.838, 18.272], [6.239, 9.353, 9.708], [3.406, 1.287, 13.46], [1.512, 10.434, 10.115], [10.34, 1.685, 9.53], [6.918, 5.55, 9.55], [7.393, 2.748, 18.761], [1.259, 4.335, 5.966], [4.125, 8.691, 8.51], [1.378, 5.555, 9.94], [7.865, 5.227, 7.182], [2.407, 1.551, 6.242], [9.241, 9.897, 13.08], [0.378, 5.254, 11.191], [0.943, 5.465, 8.389], [9.067, 4.085, 7.261], [7.745, 9.159, 9.221], [7.362, 4.896, 12.218], [0.387, 9.993, 7.791], [8.173, 9.088, 12.112], [8.873, 1.737, 12.005], [1.448, 0.438, 5.546], [5.994, 6.32, 19.998], [8.407, 3.43, 10.202], [7.754, 7.709, 8.48], [0.323, 3.531, 11.55], [8.077, 10.421, 8.246], [7.931, 4.93, 10.675], [4.047, 0.322, 16.363], [0.643, 8.482, 5.609], [5.111, 9.277, 6.17], [0.287, 9.986, 6.168], [4.492, 8.036, 7.053], [2.027, 2.975, 5.508], [0.948, 0.635, 8.793], [1.867, 4.512, 7.469], [3.774, 6.577, 13.059], [8.482, 9.752, 22.209], [7.585, 5.879, 17.049], [4.601, 9.745, 23.695], [4.95, 9.115, 13.913], [10.025, 1.154, 19.424], [3.37, 1.04, 15.07], [8.692, 9.725, 20.038], [4.073, 7.635, 14.938], [2.222, 4.902, 18.434], [7.426, 9.607, 18.444], [0.647, 0.99, 23.306], [7.445, 1.322, 15.991], [7.367, 1.003, 21.926], [0.929, 6.444, 19.899], [8.738, 8.017, 18.134], [5.898, 0.998, 23.32], [0.482, 4.455, 19.411], [3.239, 6.236, 22.215], [3.367, 9.714, 20.1], [1.792, 9.738, 23.734], [5.87, 2.422, 19.329], [4.601, 6.239, 23.697], [3.636, 9.217, 16.305], [1.794, 6.235, 23.734], [9.183, 1.616, 14.846], [7.046, 6.251, 23.748], [1.796, 2.736, 23.733], [3.606, 6.153, 20.161], [4.651, 4.495, 21.732], [0.649, 7.988, 23.311], [4.647, 0.993, 21.734], [0.648, 4.488, 23.31], [1.99, 9.289, 17.788], [4.257, 3.902, 15.566], [4.604, 2.747, 23.689], [8.665, 6.387, 19.968], [0.015, 3.043, 16.28], [4.682, 8.013, 19.624], [7.34, 3.129, 17.11], [4.353, 0.977, 19.593], [0.528, 1.384, 13.128], [6.103, 4.619, 16.027], [9.894, 1.002, 21.722], [3.236, 0.648, 17.788], [9.898, 7.997, 21.727], [4.651, 7.988, 21.737], [9.851, 9.752, 23.68], [5.898, 4.498, 23.322], [8.484, 6.251, 22.215], [7.016, 4.479, 19.093], [7.369, 8.0, 21.929], [7.047, 2.749, 23.742], [7.044, 9.749, 23.739], [3.05, 7.711, 18.422], [4.921, 4.396, 19.67], [7.826, 1.125, 18.27], [2.12, 0.988, 21.918], [9.853, 6.246, 23.688], [0.678, 9.855, 19.282], [8.482, 2.752, 22.211], [3.237, 9.739, 22.216], [5.745, 9.952, 19.492], [10.163, 8.005, 19.608], [8.374, 9.873, 16.562], [9.896, 4.5, 21.726], [2.125, 7.986, 21.925], [7.369, 4.505, 21.931], [2.121, 4.487, 21.92], [0.543, 7.828, 17.715], [9.855, 2.748, 23.682], [5.9, 7.995, 23.324], [3.237, 2.74, 22.212], [2.296, 7.223, 12.697], [6.821, 3.202, 14.682], [5.585, 0.658, 16.694], [10.05, 4.341, 17.682], [9.369, 7.451, 15.485], [7.733, 6.252, 13.113], [2.466, 8.366, 11.352], [7.33, 6.284, 18.814], [2.804, 6.076, 15.936], [8.589, 2.705, 19.938], [9.768, 8.672, 16.562], [6.763, 9.884, 12.109], [10.321, 1.52, 17.481], [3.105, 4.598, 16.652], [7.428, 4.181, 13.717], [1.922, 3.324, 16.444], [4.737, 4.81, 17.714], [3.583, 2.812, 20.107], [2.4, 6.35, 19.13], [0.794, 2.572, 19.852], [0.622, 9.627, 16.168], [8.314, 6.339, 15.726]]}, "structure_after_r2SCAN": {"cell_angstrom": [10.5, 10.5, 29.0], "elements": "Si O O O O Si O Si O O O O O O O O Si O O O O Si Si O Si Si Si Si O O O O O O O O O Si O O O Si Si O O O Si O Si Si Si Si O O Si O O O O O O O Si Si O O Si Si O Si O O Hf O O O Hf O O Hf O Hf Hf Hf O O O Hf Hf Hf O O O O O O O O O O O Hf O Hf Hf O O O Hf Hf O Hf O Hf O O O O O Hf Hf O O O O O Hf O O O O Hf Hf O Hf O O O O O O O Hf Hf V O O O O Be O V O O V O O V Be O O O Be O O Be", "tags": "1111100110011010000000000111011101111111110010011001101101101011000000012121111111212112121212121221222211211111112122222122211122122111222212221111111111111111111111", "positions_angstrom": [[2.636, 10.002, 11.145], [6.902, 0.574, 14.248], [5.49, 6.701, 15.206], [2.634, 2.825, 12.842], [0.96, 6.024, 12.42], [8.188, 0.898, 6.901], [1.486, 5.811, 5.252], [5.853, 10.514, 13.207], [7.856, 5.609, 14.415], [5.612, 6.841, 7.249], [10.018, 4.666, 8.512], [9.335, 5.766, 10.804], [0.358, 3.892, 14.119], [2.063, 1.444, 7.872], [8.723, 9.197, 10.507], [3.98, 1.221, 5.924], [5.26, 0.381, 6.494], [0.76, 6.857, 7.568], [5.217, 0.581, 8.095], [10.128, 4.132, 6.005], [8.543, 2.496, 7.228], [6.962, 6.324, 8.047], [1.515, 7.2, 6.162], [6.756, 0.891, 6.089], [4.861, 9.972, 9.203], [1.034, 2.989, 13.033], [9.567, 2.511, 10.659], [9.445, 1.086, 13.299], [9.312, 0.175, 5.927], [4.924, 1.295, 12.736], [8.012, 7.679, 12.553], [1.969, 8.234, 13.951], [3.102, 7.544, 6.375], [2.609, 0.199, 12.573], [4.003, 10.482, 10.428], [6.133, 8.159, 18.078], [6.236, 9.336, 9.691], [3.416, 1.429, 13.282], [1.485, 10.472, 10.125], [10.333, 1.718, 9.463], [6.865, 5.566, 9.528], [7.28, 3.086, 18.589], [1.259, 4.335, 5.966], [4.125, 8.691, 8.51], [1.382, 5.591, 9.926], [7.865, 5.227, 7.182], [2.407, 1.551, 6.242], [9.237, 10.004, 13.048], [0.339, 5.319, 11.147], [0.943, 5.465, 8.389], [9.067, 4.085, 7.261], [7.749, 9.159, 9.217], [7.345, 4.971, 12.158], [0.387, 9.993, 7.791], [8.194, 9.176, 12.077], [8.856, 1.791, 11.904], [1.448, 0.438, 5.546], [5.866, 6.654, 19.822], [8.376, 3.474, 10.123], [7.754, 7.709, 8.48], [0.287, 3.596, 11.441], [8.077, 10.421, 8.246], [7.906, 4.962, 10.625], [3.997, 0.563, 16.207], [0.643, 8.482, 5.609], [5.111, 9.277, 6.17], [0.287, 9.986, 6.168], [4.492, 8.036, 7.053], [2.027, 2.975, 5.508], [0.948, 0.635, 8.793], [1.867, 4.512, 7.469], [3.723, 6.709, 13.014], [8.355, 10.094, 22.018], [7.458, 6.168, 16.904], [4.474, 10.087, 23.504], [4.923, 9.32, 13.779], [9.912, 1.477, 19.258], [3.399, 1.307, 14.894], [8.561, 10.053, 19.847], [4.027, 7.872, 14.824], [2.106, 5.238, 18.253], [7.29, 9.935, 18.262], [0.52, 1.333, 23.115], [7.361, 1.617, 15.829], [7.24, 1.345, 21.735], [0.805, 6.782, 19.72], [8.592, 8.317, 17.949], [5.771, 1.34, 23.128], [0.363, 4.786, 19.258], [3.112, 6.578, 22.024], [3.231, 10.054, 19.899], [1.665, 10.08, 23.542], [5.751, 2.739, 19.125], [4.474, 6.582, 23.506], [3.538, 9.479, 16.136], [1.666, 6.578, 23.543], [9.125, 1.854, 14.707], [6.919, 6.594, 23.556], [1.669, 3.079, 23.542], [3.474, 6.488, 19.967], [4.524, 4.838, 21.541], [0.522, 8.331, 23.119], [4.52, 1.335, 21.543], [0.521, 4.83, 23.118], [1.854, 9.612, 17.612], [4.15, 4.178, 15.396], [4.477, 3.09, 23.498], [8.543, 6.718, 19.788], [-0.046, 3.318, 16.143], [4.545, 8.341, 19.441], [7.248, 3.44, 16.94], [4.228, 1.312, 19.417], [0.509, 1.472, 13.05], [5.984, 4.858, 15.876], [9.767, 1.345, 21.531], [3.159, 0.954, 17.579], [9.771, 8.339, 21.536], [4.524, 8.33, 21.546], [9.724, 10.094, 23.489], [5.771, 4.84, 23.13], [8.357, 6.594, 22.024], [6.889, 4.803, 18.941], [7.242, 8.342, 21.738], [6.92, 3.091, 23.55], [6.917, 10.092, 23.548], [2.903, 8.036, 18.236], [4.822, 4.726, 19.505], [7.731, 1.453, 18.093], [1.993, 1.33, 21.727], [9.726, 6.588, 23.497], [0.552, 10.18, 19.104], [8.355, 3.095, 22.02], [3.11, 10.081, 22.025], [5.62, 10.274, 19.319], [10.025, 8.336, 19.436], [8.289, 10.169, 16.395], [9.769, 4.842, 21.535], [1.998, 8.329, 21.734], [7.242, 4.847, 21.74], [1.994, 4.83, 21.729], [0.406, 8.149, 17.544], [9.728, 3.09, 23.491], [5.773, 8.338, 23.133], [3.11, 3.082, 22.02], [2.23, 7.307, 12.643], [6.674, 3.358, 14.55], [5.551, 0.831, 16.531], [9.963, 4.645, 17.503], [9.233, 7.703, 15.326], [7.747, 6.338, 13.038], [2.448, 8.398, 11.267], [7.209, 6.634, 18.627], [2.716, 6.363, 15.786], [8.475, 3.038, 19.756], [9.644, 8.948, 16.38], [6.79, 9.97, 12.018], [10.248, 1.793, 17.308], [3.008, 4.887, 16.514], [7.373, 4.302, 13.636], [1.859, 3.576, 16.343], [4.626, 5.109, 17.533], [3.464, 3.146, 19.915], [2.268, 6.683, 18.947], [0.674, 2.904, 19.672], [0.507, 9.898, 15.958], [8.24, 6.552, 15.605]]}, "run_times": ["melt and quench of 2 cells with the learned potential PET-MAD, 64 runs (166 atoms): 1,975 to 5,824 s each on 4 vCPUs (AMD EPYC, Intel Xeon).", "r²SCAN relaxation, 127 runs (166 atoms): 112 to 1,187 s each on 16 vCPUs (AMD EPYC, Intel Xeon).", "HSE06 single point, 4 runs (166 atoms): 580 to 856 s each on 16 vCPUs (AMD EPYC, Intel Xeon)."]}